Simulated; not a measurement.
{"formula": "Pd2OF2", "space_group": "I4_1/amd", "property": "Seebeck coefficient against doping and temperature", "of": {"carriers": "electrons"}, "method": {"name": "Boltzmann equation at a constant relaxation time, on r²SCAN's bands with spin–orbit coupling", "program": "The DFT code and BoltzTraP2 26.3.1", "known_error": "In our only tests with gaps over 1 eV in r²SCAN, on three oxides and TiCoSb, whose gaps reach 2.2 eV, it fell short of all 14 measured coefficients, typically by a third."}, "notes": ["BoltzTraP2 interpolated the bands from 164 k-points that symmetry leaves distinct, and misses further points near the edges by about 1 meV.", "Each mass is that of one parabolic band with as many electrons and the same conductivity or Seebeck coefficient. Those are of the electrons alone, and count the undoped crystal's own among them.", "The values without an axis are for grains of all orientations side by side.", "While one sign of carrier conducts, the coefficient depends on how the relaxation time changes with energy, and not on its length. The second set of values has scattering in proportion to the density of states, which in doped crystals missed measurements by more, nearly always falling short, and sometimes had the wrong sign.", "Doping only moves the Fermi level in the static crystal's bands, which is crude at 10²¹ per cm³. Phonon drag and polarons are left out, and whether the crystal can be so doped or so heated isn't calculated.", "The remaining notes are on the crystal's structure and ground state.", "In our tests on compounds of Rh, Ir, Pd, Pt or Au with oxygen or a halogen, the gap in r²SCAN was typically 30 to 50% narrower than HSE06's, which may itself be too wide."], "caution": "Some of these results are doubtful; see the notes after them.", "values": {"net_doping_per_cm3": [1e+18, 1e+19, 1e+20, 1e+21], "seebeck_coefficient_microvolt_per_K": {"300 K": [-715, -517, -318, -118], "600 K": [-768, -570, -371, -170], "900 K": [-565, -586, -395, -193]}, "seebeck_coefficient_with_scattering_by_density_of_states_microvolt_per_K": {"300 K": [-723, -525, -326, -121], "600 K": [-769, -570, -371, -168], "900 K": [-698, -587, -390, -186]}, "seebeck_coefficient_by_axis_microvolt_per_K": {"a": {"300 K": [-738, -539, -340, -136], "600 K": [-789, -590, -391, -188], "900 K": [-526, -601, -413, -208]}, "c": {"300 K": [-705, -506, -307, -108], "600 K": [-755, -557, -358, -158], "900 K": [-594, -575, -383, -181]}}, "conductivity_over_relaxation_time_1e18_per_ohm_m_s": {"300 K": [0.0094, 0.094, 0.95, 10], "600 K": [0.01, 0.1, 1.0, 11], "900 K": [0.022, 0.11, 1.1, 11]}, "conductivity_over_relaxation_time_by_axis_1e18_per_ohm_m_s": {"a": {"300 K": [0.0045, 0.045, 0.46, 5.7], "600 K": [0.0058, 0.058, 0.59, 6.6], "900 K": [0.014, 0.067, 0.66, 7.0]}, "c": {"300 K": [0.019, 0.19, 1.9, 19], "600 K": [0.019, 0.19, 1.9, 19], "900 K": [0.038, 0.19, 1.8, 18]}}, "undoped_seebeck_coefficient_microvolt_per_K": {"600 K": -559, "900 K": -442}, "undoped_seebeck_coefficient_with_scattering_by_density_of_states_microvolt_per_K": {"600 K": -982, "900 K": -693}, "undoped_seebeck_coefficient_by_axis_microvolt_per_K": {"a": {"600 K": -382, "900 K": -366}, "c": {"600 K": -688, "900 K": -503}}, "undoped_conductivity_over_relaxation_time_1e18_per_ohm_m_s": {"600 K": 0.00023, "900 K": 0.017}, "undoped_conductivity_over_relaxation_time_by_axis_1e18_per_ohm_m_s": {"a": {"600 K": 0.00015, "900 K": 0.011}, "c": {"600 K": 0.0004, "900 K": 0.028}}, "undoped_carriers_of_each_sign_per_cm3": {"600 K": 1.7e+16, "900 K": 1.3e+18}, "fermi_level_above_the_conduction_band_bottom_eV": {"300 K": [-0.16, -0.1, -0.04, 0.05], "600 K": [-0.36, -0.24, -0.12, 0.03], "900 K": [-0.52, -0.38, -0.2, 0.0]}, "conductivity_mass_in_electron_masses": {"300 K": [3.0, 3.0, 3.0, 2.8], "600 K": [2.7, 2.7, 2.7, 2.6], "900 K": [2.7, 2.7, 2.7, 2.6]}, "seebeck_mass_in_electron_masses": {"300 K": [5.6, 5.6, 5.4, 4.4], "600 K": [4.2, 4.2, 4.1, 3.7], "900 K": [3.4, 3.4, 3.3, 3.0]}, "highest_power_factor_over_relaxation_time_1e10_W_per_m_K2_s": {"300 K": 15, "600 K": 31, "900 K": 40}, "doping_at_that_power_factor_per_cm3": {"300 K": 6e+20, "600 K": 1e+21, "900 K": 1e+21}, "seebeck_coefficient_at_that_power_factor_microvolt_per_K": {"300 K": -167, "600 K": -170, "900 K": -193}, "gap_of_these_bands_eV": 1.19}, "structure": {"origin_choice": 2, "cell": {"a": 6.005, "c": 10.413}, "sites": [["Pd", "8c", 0, 0, 0], ["O", "4a", 0, 0.75, 0.125], ["F", "8e", 0, 0.25, 0.1309]], "relaxed_in": "r²SCAN", "starting_structure": "a calculated one from the Open Quantum Materials Database"}, "ground_state": {"method": "r²SCAN", "program": "dft", "energy_above_hull_meV_per_atom": 109, "magnetic_order": "none"}, "notes_on_the_results": {"notes": ["The undoped crystal's own electrons and holes change the coefficient by 10 μV/K or more up to 10¹⁸ per cm³ at 900 K, and the second set's often at heavier doping and lower temperature too. Those values hang on the gap, and on giving electrons and holes the same relaxation time. r²SCAN usually makes a gap too narrow. HSE06 gives these bands a gap of 2.87 eV.", "The bands have a gap of 1.19 eV, against a gap of 1.22 eV without spin–orbit coupling.", "Within 0.3 eV of their bottom, the conduction bands have minima at Γ (one valley).", "The undoped values hang on the gap, and the coefficient above all on the assumption that electrons and holes have the same relaxation time. At 600 K they hold only for a perfect crystal, since a real one's defects can outnumber so few carriers. At 600 K the coefficient can be tens of μV/K off, since the sums count no state over 18 kT from the Fermi level. At 300 K the gap is too wide for the sums to give them.", "The highest power factor is sought among the dopings of 10¹⁷ to 10²¹ per cm³ that give the coefficient the carriers' own sign, and leave the Fermi level within 0.5 eV of the gap. At 600 and 900 K it is still rising at one of those limits.", "The remaining notes are on the crystal's structure and ground state.", "The crystal's relaxation began in space group Fddd with 10 atoms in the primitive cell, and ended within 0.03 Å of the higher symmetry of space group I4_1/amd."]}, "run_times": {"this_property": ["r²SCAN+SOC single point with band energies, 2 runs (10 atoms, 4×4×4 k-mesh): 10 s (bands at 46 k-points) and 28 s (bands at 142 k-points) on 16 vCPUs.", "BoltzTraP2, band interpolation and Boltzmann transport (10 atoms, 15 bands, 164 irreducible k-points): 8 s on 4 vCPUs (Intel Xeon).", "BoltzTraP2, band interpolation and search for valleys (10 atoms, 15 bands, 164 irreducible k-points): 3 s on 4 vCPUs (Intel Xeon).", "Together these used 11 vCPU-minutes."]}}